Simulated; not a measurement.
{"formula": "LaNi2P2", "space_group": "I4/mmm", "property": "phonon-limited electrical resistivity", "method": {"name": "Harmonic phonons and their coupling to the electrons by linear response in r²SCAN, without spin–orbit coupling, and then the Boltzmann equation, whose result our own script scales to the converged plasma energy", "program": "dft", "known_error": "In our tests it gave 0.35 to 1.6 times the measured resistivities of 37 compounds, and typically 0.85 times."}, "notes": ["The mesh of phonons stands for a supercell 11 Å wide. The electrons' smearing of 0.4 eV, with which the phonons were calculated, can hide a weak charge-density wave. For the sums over the Fermi surface, the phonons and their coupling were interpolated onto a much denser mesh.", "The resistivity that is given without an axis is the inverse of the conductivity's mean over directions, the mean free path is a mean too, and the plasma energy a root mean square.", "Spin fluctuations are left out, and if they are strong here they would add to the resistivity.", "In our tests on 20 superconductors, λ in r²SCAN was typically 1.5 times the value inferred from experiment."], "caution": "Some of these results are doubtful; see the notes after them.", "structure": {"cell": {"a": 3.902, "c": 10.529}, "sites": [["La", "2a", 0, 0, 0], ["Ni", "4d", 0, 0.5, 0.25], ["P", "4e", 0, 0, 0.3559]], "relaxed_in": "r²SCAN", "starting_structure": "a measured one from the Crystallography Open Database"}, "values": {"resistivity_300K_microohm_cm": 41, "resistivity_by_axis_300K_microohm_cm": {"a": 46, "c": 34}, "resistivity_rise_300K_percent_per_K": 0.36, "resistivity_77K_microohm_cm": 6.9, "resistivity_of_8nm_wire_along_best_of_three_axes_300K_microohm_cm": 42, "current_weighted_mean_free_path_300K_nm": 3.2, "drude_lifetime_300K_fs": 5.9, "electronic_thermal_conductivity_by_wiedemann_franz_300K_W_per_m_K": 18, "plasma_energy_eV": 4.5, "plasma_energy_by_axis_eV": {"a": 4.3, "c": 4.9}, "root_mean_square_fermi_speed_1e6_m_per_s": 0.45, "states_of_both_spins_at_fermi_level_per_eV_per_atom": 0.61, "electron_phonon_coupling_lambda": 0.74, "transport_electron_phonon_coupling": 0.74, "phonon_energy_below_which_half_of_the_transport_coupling_lies_meV": 13, "phonon_energy_below_which_half_of_the_resistivity_at_77K_lies_meV": 12}, "measured": ["Measured: resistivity 152 μΩ cm (polycrystal, 300 K, four-probe ac)."], "ground_state": {"method": "r²SCAN", "program": "dft", "energy_above_hull_meV_per_atom": 14, "magnetic_order": "none"}, "notes_on_the_results": {"notes": ["In μΩ cm, the resistivity is 1207 times the transport coupling, λ_tr, over the square of the plasma energy in eV, times 0.95 for how fully 300 K excites the phonons, and times 0.98 for the rest: the current favours the states that scatter least, and the bands change within kT of the Fermi level. The rise with temperature and the value at 77 K are by Ziman's formula, which at 77 K lay 10 to 80% above the full Boltzmann equation in our tests.", "The wire is a square one along c, the best of three directions at right angles, whose walls scatter every electron diffusely. Wires in other directions may differ: in our two tests on cubic metals, they gave up to 7% more in NiAl, and about twice as much in ReO₃.", "The mean free path isn't scaled to the converged plasma energy, and its convergence with the mesh for the Fermi surface wasn't checked. With an eighth of the points on the mesh for the Fermi surface, the resistivity comes out within 1%, and the wire's differs by 1%. The full mesh's density of states is within 3% of the converged one. The phonons' own mesh wasn't refined. At q = (0.5, 0, 0.5) in the reciprocal axes of the cell that is given, where a distortion would double the primitive cell, the phonons are merely interpolated, so an instability there could be missed.", "The remaining notes are on the crystal's structure and ground state.", "Its cell's c ends 9% longer than in the measured structure from which it began, which is beyond the usual error."]}, "run_times": {"this_property": ["r²SCAN single point, 2 runs (5 atoms): 6 s (128 k-points) and 12 s (1,125 k-points) on 4 vCPUs (Intel Xeon).", "r²SCAN relaxation (5 atoms, 512 k-points, 3 steps): 5 s on 4 vCPUs (AMD EPYC).", "r²SCAN DFPT electron–phonon coupling with its ground state, Boltzmann resistivity and Eliashberg equations (5 atoms, 432 k-points, 16-point q-mesh, 8,192-point fine k- and q-mesh): 1.7 h on 16 vCPUs (Intel Xeon).", "Together these used 27 vCPU-hours."]}}